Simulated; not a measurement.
{"step": "Mo(HN(CH3)2)(N(CH3)2)(NH)* → Mo(N(CH3)2)(NH)* + HN(CH3)2*", "face": "β-Mo₂N(001)", "about": "Part of a network of reactions for the thermal atomic layer deposition of Mo2N on itself. The slab was cut from the crystal at rev-vdW-DF2's lattice (a = 4.244, c = 7.987 Å), and is 10.3 Å thick, with its lowest 67% of atoms held and Mo and N outermost. In rev-vdW-DF2 it had the lowest surface energy of 12 endings with the film's own formula, of 8 low-index faces that aren't polar, each in its smallest cell. In rev-vdW-DF2's tests of this slab with Cl, CO and an adatom, a finer k-mesh than the energies' moved an energy of adsorption by up to 0.03 eV (1.3%), a wider cell (where the site was the same) by 0.01 eV (0.4%), and more held layers by 0.01 eV (0.6%), where the percentages are of those energies' mean size. In rev-vdW-DF2 3.5% of the bulk crystal's phonon modes are imaginary, down to 125i cm⁻¹, so it may distort, though this slab didn't. By that functional's static energies this ending would take up more N wherever the film is stable, so a lone fragment here binds to a face that would probably be partly covered. Vibrations are taken on a rigid slab, so by the reduced mass the stretch of a bond to one of its N, other than H's, can be a quarter or more too low. The film is taken to be this form of the crystal, though it may grow in another, or be amorphous.", "method": "Plane-wave PAW DFT in our DFT code. rev-vdW-DF2 made the structures and vibrations, from starts that learned potentials proposed, and r²SCAN+rVV10, optB88-vdW and RPBE are single points on those structures. optB88-vdW is close kin to rev-vdW-DF2, so their agreement shows little, and RPBE has no dispersion, so it binds large fragments too weakly. A star marks what is adsorbed. Each fragment is alone in its cell on a clean face, where a film that grows is crowded and rough. Energies are electronic, with no zero-point energy unless they say so. The slab is Mo72N36, with its lowest 72 atoms held, in a cell of 1.08 nm² by 30 Å, with a dipole correction. Its k-mesh is 2×2 shifted for structures and 3×3 shifted for energies, which are extrapolated from a Gaussian smearing of 0.2 eV. Each energy had a search for lower electronic states. rev-vdW-DF2's also tested for a magnet, and the other methods have spin only where it found one. Wavenumbers are with the slab held still, so by the reduced mass the stretch of a bond to one of its atoms is too low, by up to about half where that atom is much the lighter. Reactants and products are each at their lowest found, and apart, from runs that aren't among those timed here. Atoms count as bonded within 1.22 times the sum of their covalent radii plus 0.1 Å, and hollows of different stacking aren't told apart.", "search": "The learned potential PET-MAD began 18 scans and 40 guesses with the bonds half made, and refined the lowest, which it also tried at 24 other places. Another learned potential climbed from 32 copies of the lowest tops. DFT tried 3 of the lowest paths, and a lower one may exist. Moves between sites and conformers are taken to be faster than the step. One calculator jumped between all these structures, which is the likely cause of any warning on its trajectory's energy.", "known_errors": ["Against 15 barriers of small molecules on Ru, Rh, Ir and NiAl, derived from measurements (three are those of functionals that match molecular beams, one of them RPBE), the mean absolute error was 0.41 eV (46% of the mean size) in rev-vdW-DF2, 0.50 (55%) in r²SCAN+rVV10, 0.35 (39%) in optB88-vdW and 0.16 (18%) in RPBE. On average rev-vdW-DF2 put the 7 from the gas 0.56 eV (77%) too low, the 5 splittings on the surface 0.29 eV (31%) too low and the 3 recombinations 0.28 eV (22%) too high. In rev-vdW-DF2, 29 differences between them of over 0.2 eV (0.87 on average) were 58% off, and 86% had the right sign. So rev-vdW-DF2 missed our pass mark (0.2 eV and 25%, with differences under 50% off and 85% right in sign). RPBE met it. Trends between faces are barely tested. No measured case had a halogen, a precursor or a large ligand, or was on Mo or a silicide.", "In all 26 whole reactions that were checked against tabulated enthalpies (of metal halides, carbonyls and RuO₄), all four methods put the way from the gaseous precursor to the film too far uphill, by a mean 1.6 to 1.9 eV a molecule (47% to 57% of the mean size). Their spread doesn't show this error, and how it's shared among the steps is unknown.", "A random 162 steps were searched again on PET-MAD alone, about three times as hard and from another seed. In rev-vdW-DF2 its top was over 0.1 eV lower (about 14% of a typical barrier) in 24, and that much higher in 11. Only 10 of the lower ones were converged saddles that lead to the products, and those were at most 0.5 eV lower.", "As a test of the program alone, VASP made r²SCAN+rVV10 single points on the same structures for 1099 steps of smaller fragments without spin. Its barriers differed from our DFT code's by a mean 0.004 eV (0.6% of their mean size), and by at most 0.03."], "outcome": "The top is a saddle that was converged on DFT's forces, with a negative curvature along its mode. DFT relaxations from its two sides gave the structures before and after it. Those could stop at 0.05 eV/Å, so either may be a shelf and no true minimum.", "reaction_energy_eV": {"rev-vdW-DF2": -0.28, "r²SCAN+rVV10": -0.25, "optB88-vdW": -0.3, "RPBE": -0.13, "range": "0.17 eV, 71% of their mean size (0.05 eV without RPBE)", "signs": "agree"}, "in_rev-vdW-DF2": {"apart": {"Mo(HN(CH3)2)(N(CH3)2)(NH)*": "Mo to 4 Mo; N to 1 Mo (×2)", "Mo(N(CH3)2)(NH)*": "Mo to 4 Mo; N to 1 Mo (×2)", "HN(CH3)2*": "N to 1 Mo"}, "along_the_path": {"before": {"eV_against_the_top_on_the_structures_mesh": -0.77, "parting_Mo1–N6_Å": 2.31, "bonded": "Mo to 4 Mo; N to 1 Mo (×2)"}, "top": {"eV_against_the_top_on_the_structures_mesh": 0.0, "parting_Mo1–N6_Å": 3.58, "bonded": "Mo to 4 Mo; N to 1 Mo (×2)"}, "after": {"eV_against_the_top_on_the_structures_mesh": -0.12, "parting_Mo1–N6_Å": 3.67, "bonded": "Mo to 4 Mo; N to 1 Mo (×3)"}}, "at_the_top": {"bonds_to_the_slab_Å": {"Mo1–Mo(s)": [2.62, 2.72, 2.75, 2.79], "N16–Mo(s)": [2.22], "N21–Mo(s)": [2.07]}, "own_bonds_Å": {"C2–N6": 1.46, "N6–C8": 1.46, "Mo1–N16": 2.14, "C12–N16": 1.48, "N16–C17": 1.48, "Mo1–N21": 1.88}, "bader_charge_e": -0.6, "bader_charges_e": {"Mo1": 0.82, "C2": 0.33, "N6": -0.98, "C8": 0.34, "C12": 0.3, "N16": -1.12, "C17": 0.3, "N21": -1.2}, "work_function_eV": {"clean": 4.15, "with_it": 3.39}, "d_band_centre_of_the_bonded_atoms_when_clean_eV": -0.3, "largest_move_of_a_slab_atom_Å": 0.22, "wavenumbers_cm-1": "52i 46 55 58 74 90 99 119 120 126 156 193 196 219 239 255 273 286 292 380 413 437 481 509 623 720 783 903 920 1001 1009 1055 1060 1101 1113 1138 1141 1198 1219 1370 1382 1394 1404 1412 1417 1423 1427 1432 1433 1439 1457 1458 2829 2843 2848 2850 2906 2908 2934 2946 2976 3002 3026 3065 3204 3417", "structure_Å": "Mo1 0.00 0.00 1.61; C2 -1.22 -3.24 3.60; H3 -0.33 -3.38 2.97; H4 -1.56 -4.24 3.94; H5 -0.92 -2.66 4.49; N6 -2.23 -2.51 2.85; H7 -2.42 -2.99 1.95; C8 -3.49 -2.36 3.57; H9 -4.25 -1.92 2.90; H10 -3.89 -3.32 3.96; H11 -3.35 -1.68 4.43; C12 -2.70 1.03 2.75; H13 -2.48 0.89 3.83; H14 -3.50 1.79 2.66; H15 -3.06 0.08 2.34; N16 -1.49 1.48 2.04; C17 -0.99 2.69 2.72; H18 -0.90 2.51 3.81; H19 -0.02 3.00 2.33; H20 -1.71 3.53 2.59; N21 1.28 -1.34 1.89; H22 1.78 -1.85 2.62; Mo(s) 1.34 1.35 -0.20; Mo(s) -1.45 -1.42 -0.21; Mo(s) -1.56 1.48 -0.18; Mo(s) 1.43 -1.52 -0.17"}}, "run_times": ["a search for a fragment's poses with the learned potential PET-MAD (130 atoms): 1,431 s on 16 vCPUs (Intel Xeon).", "a search for a step's saddles with the learned potential PET-MAD (130 atoms): 1,662 s on 16 vCPUs (AMD EPYC).", "rev-vdW-DF2 search for a saddle and its ends in our DFT code, with the learned potential PET-MAD choosing the steps, 2 runs (130 atoms): 489 to 4,577 s each on 16 vCPUs (AMD EPYC, Intel Xeon).", "rev-vdW-DF2 relaxation of a slab in our DFT code (108 atoms): 56 s on 16 vCPUs (AMD EPYC).", "rev-vdW-DF2 single point on a slab in our DFT code, with a search for lower electronic states, 3 runs (108 to 130 atoms): 44 to 1,213 s each on 16 vCPUs (AMD EPYC, Intel Xeon).", "r²SCAN+rVV10 single point on a slab in our DFT code, with a search for lower electronic states, 2 runs (108 to 130 atoms): 206 to 493 s each on 16 vCPUs (AMD EPYC, Intel Xeon).", "optB88-vdW single point on a slab in our DFT code, with a search for lower electronic states, 2 runs (108 to 130 atoms): 107 to 482 s each on 16 vCPUs (Intel Xeon).", "RPBE single point on a slab in our DFT code, with a search for lower electronic states, 2 runs (108 to 130 atoms): 61 to 150 s each on 16 vCPUs (AMD EPYC, Intel Xeon).", "searches for saddles and their ends with a learned potential, and not DFT (130 atoms): 37 s on one shared H100.", "rev-vdW-DF2 force constants of an adsorbate by finite differences in our DFT code, 4 runs (130 atoms): 792 to 1,428 s each on 16 vCPUs (AMD EPYC)."]}